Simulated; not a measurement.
{"formula": "Y5Si3", "space_group": "P6_3/mcm", "property": "surface energy and work function", "of": {"face": "(0 0 0 1)", "terminations": ["Y3Si3, with 2 Y at 1.60 Å beneath it as cut", "2 Y, with Y3Si3 at 1.60 Å beneath it as cut"]}, "method": {"name": "r²SCAN on a slab", "program": "dft", "known_error": "In our r²SCAN tests, work functions were 0.2 eV too low on average and up to 0.7 (37 faces of 16 crystals), and five elements' mean surface energies within 21% of measurement; compounds' are untested."}, "notes": ["The surface stress is rough: in our test on one face of a metal, it went from 0.8 to 1.9 N/m with the mesh and the thickness.", "The cut breaks 19.4 Y–Si (3.05 to 3.44 Å) and 12.9 Y–Y (3.20 to 3.64 Å) bonds per nm², for the two new faces together.", "The slab's two sides differ, so its energy and stress are their means, and any pair of numbers is in the order of the terminations.", "The slab is bare and stoichiometric. A learned potential (PET-OMat) chose its cut and starting positions, from which r²SCAN relaxed it, with its middle held. A reconstruction may have been missed, and no other thickness was tried."], "caution": "The crystal's structure or ground state is in some doubt; see the notes after the results.", "values": {"mean_surface_energy_J_per_m2": 1.22, "work_function_eV": [3.64, 2.33], "mean_tensile_surface_stress_averaged_over_directions_N_per_m": 0.4, "outer_atoms_move_out_from_slab_middle_A": [{"Y": -0.15, "Si": -0.25}, {"Y": -0.03}]}, "measured": ["Measured on Y5Si3 (P63/mcm): work function 3.5 eV."], "structure": {"cell": {"a": 8.455, "c": 6.401}, "sites": [["Y", "4d", "1/3", "2/3", 0], ["Y", "6g", 0.2435, 0, 0.25], ["Si", "6g", 0.6062, 0, 0.25]], "relaxed_in": "r²SCAN", "starting_structure": "a calculated one from the Materials Project", "slab": {"atoms": 32, "thickness_A": 12.8, "surface_cell": {"a": 8.45, "b": 8.45, "gamma": 120.0}}}, "ground_state": {"method": "r²SCAN", "program": "dft", "energy_above_hull_meV_per_atom": 0, "magnetic_order": "none"}, "notes_on_the_results": {"notes": ["Another cut of this face gives 1.21 J/m².", "The remaining notes are on the crystal's structure and ground state.", "Learned potentials relaxed some other structures of this formula and put them higher, and DFT didn't calculate them, so one may still be lower."]}, "run_times": {"this_property": ["The learned potential PET-OMat, first guess at the structure, which DFT may not use (16 atoms): 9 s on 4 vCPUs (Intel Xeon).", "The learned potential PET-OMat, screening and relaxations of candidate slabs, 3 runs (at most 112 atoms): from 69 s (1 face) to 5.2 min (12 faces) on 16 vCPUs (AMD EPYC), summing to 7.7 min.", "r²SCAN relaxation in a fixed cell, 5 runs (cell with vacuum): from 96 s (32 atoms, 25 k-points, 5 steps) to 18 min (48 atoms, 20 k-points, 7 steps) on 16 vCPUs, summing to 38 min.", "r²SCAN single point, 8 runs: from 11 s (16 atoms, 539 k-points) to 4.2 min (48 atoms, 42 k-points, cell with vacuum) on 16 vCPUs, summing to 12 min.", "Together these used 15 vCPU-hours.", "These runs were for 5 cuts of its faces together."]}}